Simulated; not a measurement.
{"formula": "NbO2F", "space_group": "Imma", "property": "Bader charges", "method": {"name": "r²SCAN, with Bader's analysis of the density", "program": "our DFT code", "known_error": "In our tests on over 100 crystals, our DFT code's and VASP's mean charges of an element differed by 0.01 e in the median, and by about 0.3 e at most, in perchlorates, where our DFT code's match a calculation with all the electrons."}, "notes": ["Sites are numbered by element in the order of the structure's list, and are given only where an element's atoms differ by 0.05 e or more.", "A Bader charge is not an oxidation state: in a salt it's usually smaller, and in an alloy it also counts how the atoms share the space.", "Our own script averages the atoms' charges, and gives any maximum of the density on a bond between two like atoms of a non-metal or metalloid to those atoms.", "The remaining notes are on the crystal's structure and ground state.", "The gap in r²SCAN is typically 20 to 30% too narrow, by our tests."], "structure": {"cell": {"a": 7.622, "b": 16.919, "c": 5.669}, "sites": [["Nb", "4e", 0, 0.25, 0.3202], ["Nb", "8h", 0, 0.0826, 0.7709], ["O", "4a", 0, 0, 0], ["O", "4c", 0.25, 0.25, 0.25], ["O", "8g", 0.25, 0.5797, 0.25], ["O", "8h", 0, 0.1664, 0.5264], ["F", "4b", 0, 0, 0.5], ["F", "8h", 0, 0.1647, 0.0153]], "relaxed_in": "r²SCAN", "starting_structure": "a calculated one from the Materials Project"}, "values": {"mean_charges_e": {"Nb": 2.98, "O": -1.12, "F": -0.73}, "charges_of_unlike_sites_e": {"Nb1": 2.91, "Nb2": 3.01}, "mean_basin_volumes_Å3": {"Nb": 9.2, "O": 16.6, "F": 15.1}}, "ground_state": {"method": "r²SCAN", "program": "our DFT code", "energy_above_hull_meV_per_atom": 78, "magnetic_order": "none"}, "notes_on_the_results": {"notes": ["The basins leave out 6% of the cell, where the density is under 0.001 electrons per bohr³.", "The remaining notes are on the crystal's structure and ground state.", "The crystal lies 78 meV per atom above another structure of this formula, one from our own calculations in space group P3_121."]}, "run_times": {"this_property": ["Our DFT code, r²SCAN single point with Bader charges (24 atoms, 120 k-points): 7 s on 16 vCPUs (AMD EPYC)."]}}